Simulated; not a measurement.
{"material": "Hf0.5Zr0.5O2 with Si on 6.25% of the cation sites and uncompensated vacancies on 3.12% of the O sites, stress-free", "series": ["Hf0.5Zr0.5O2 with 2 Si on cation sites and n uncompensated anion vacancies, in a cell of 32 formula units, stress-free: the number n changes", "Hf0.5Zr0.5O2 with n Si on cation sites and 2 uncompensated anion vacancies, in a cell of 32 formula units, stress-free: the number n changes", "Fluorite oxides with 2 Si on cation sites and 2 uncompensated anion vacancies, in a cell of 32 formula units, stress-free: the host changes", "Hf0.5Zr0.5O2 with 2 X on cation sites and 2 uncompensated anion vacancies, in a cell of 32 formula units, stress-free: the element X changes"], "method": "Plane-wave PAW DFT in our DFT code, with static nuclei, in a neutral periodic cell of 32 formula units, Hf15Zr15Si2O62. Structures were searched with the learned potential PET-MAD, which also proposed the steps, and relaxed on r²SCAN+rVV10's forces at the k-point (¼, ¼, ¼). Values in r²SCAN, PBEsol and LDA are each relaxed again in that functional, on its own lattice, and HSE06's are single points on the r²SCAN+rVV10 structures. Energies, gaps and charges are taken on four k-points that include Γ, after a search for lower electronic states, which also tries spin in the main method, and in the others if the gap is narrow. A gap is between the last filled and the first empty level there, a defect's included. The smooth cutoff is centred at 570 eV, or 510 eV in HSE06. The cell's edges are free and its angles held. The polar phase's long axis is a, its polar and spacer layers alternate along b, and its polar axis is c. Space groups are those of the pure oxides. The starting state was tested for a plateau by relaxing its atoms further, towards 0.001 eV/Å, and then its cell if they moved, and any fall of over 0.5 meV per formula unit was kept. The reversed states and any minimum on a route weren't tested so. The cations are in one fixed quasi-random arrangement. Coordinations are Hoppe's effective ones, with their weighted bond lengths. The dopants' and vacancies' sites aren't searched again in the reversed state, so it can differ in energy. Uniform reversal is a climbing elastic band on which the rows of anions along c are held in step, as is the ions' net shift along a and b. The atoms are otherwise free. A barrier is its top over the starting state. That top wasn't tested for a second unstable direction, so a lower way may lie beside it. The polarisation is half the charge that a reversal moves along c, by Berry phases. Those phases, and the images' and the reversed state's energies, are at (¼, ¼, ¼). The steepest slope is the field along c at which the band's own path would run downhill throughout. Nothing is relaxed in a field, so it only estimates the intrinsic coercive field. Real films switch by nuclei and moving walls, at lower fields.", "known_errors": ["The checks against measurements give mean differences, for r²SCAN+rVV10 unless another method is named. Our marks were set beforehand. A value's is in brackets, and changes between compositions or stresses have to be within 50% of their size, with 80% going the right way.", "The polarisation by the tetragonal route, against spontaneous ones inferred from Y-doped HfO2 films: 12% off on 3 values (mark 20%). This met our marks.", "That polarisation, against √3 times the remanent one of (111) HfO2 films with Ce, Y or Zr: 2.1 times as large on 5 values (mark 20%); the changes are 46% off; 2 of 2 go the right way. This missed our marks. A remanent value counts only the part of a film that is polar and switches.", "The steepest slope of a uniform reversal's energy against its polarisation, on the route where it's least, against the coercive fields along c of (111) HfO2 films with Ce, Y or Zr: 7.7 times as large on 5 values (mark 50%). This missed our marks. Films switch by nuclei and moving walls.", "Barriers have no measured values. Other dopants weren't checked, nor the effects of vacancies or strain.", "VASP's r²SCAN+rVV10 differs by 4% on 22 barriers (of 74 meV per formula unit on average).", "In undoped crystals, on 24 barriers (of 106 meV per formula unit on average), the differences from the RPA are 5% for r²SCAN+rVV10, 7% for r²SCAN, 5% for PBEsol, 9% for LDA and 12% for HSE06.", "The free path is searched twice, the second time harder, and the lower sound one is kept. ", "Our DFT code warns that the Berry phases' mesh is coarse, but 2×2×4 k-points changed 15 polarisations by 0.3% at most.", "Another quasi-random arrangement of the dopants changed 48 uniform barriers by 11% on average, and 37 meV per formula unit at most."], "doubts": ["Some of these results are doubtful; see the notes after them."], "starting_state": {"r²SCAN+rVV10": {"a_b_c_A": [5.259, 5.031, 5.04], "volume_per_cation_site_A3": 33.34, "by_element": {"Si": {"coordination": 3.9, "bond_A": 1.759, "bader_charge_e": 2.15}, "Hf": {"coordination": 6.3, "bond_A": 2.113, "bader_charge_e": 2.72}, "Zr": {"coordination": 6.4, "bond_A": 2.137, "bader_charge_e": 2.65}, "O": {"coordination": 3.1, "bond_A": 2.094, "bader_charge_e": -1.37}}, "mean_anion_shifts_from_fluorite_A": {"tetragonal_along_a": 0.369, "polar_along_c": 0.207, "antipolar_along_c": 0.228}}, "gap_eV": {"r²SCAN+rVV10": 1.58, "HSE06": 2.2}}, "uniform_reversal": {"by the tetragonal structure": {"motion": "The threefold oxygens go back through their fluorite sites, and the same layers end polar.", "barrier_meV_per_formula_unit": {"r²SCAN+rVV10": 55.7, "r²SCAN": 54.1, "PBEsol": 53.2, "LDA": 56.8, "HSE06": 54.5}, "polarisation_uC_per_cm2": {"r²SCAN+rVV10": 39.5, "r²SCAN": 37.2, "PBEsol": 40.6, "LDA": 43.1}, "steepest_slope_as_a_field_there_and_back_MV_per_cm": {"r²SCAN+rVV10": [14.8, 5.9], "r²SCAN": [12.8, 5.1], "PBEsol": [15.7, 5.3], "LDA": [16.1, 6.8]}, "reversed_state's_energy_meV_per_formula_unit": {"r²SCAN+rVV10": 54.3, "r²SCAN": 53.9, "PBEsol": 53.1, "LDA": 55.1}, "r²SCAN+rVV10": {"tetragonal_minimum": "yes", "note": "A structure on the way lies below both polar states, so they're only metastable against it.", "anions'_mean_travel_against_the_cations_A": 0.436, "effective_charge_of_an_anion_over_that_travel_e": -1.95, "images": {"charge_switched_uC_per_cm2": [0.0, 3.0, 6.3, 10.1, 16.2, 23.0, 31.2, 39.5, 50.0, 59.9, 69.5, 77.1, 79.1], "energy_meV_per_formula_unit": [0.0, 2.5, 7.4, 9.7, 5.9, -2.2, -7.6, -1.1, 17.8, 36.4, 39.0, 55.6, 54.3], "largest_force_left_eV_per_A": 0.07}}, "top": {"r²SCAN+rVV10": {"a_b_c_A": [5.261, 5.048, 5.038], "volume_per_cation_site_A3": 33.45, "by_element": {"Si": {"coordination": 3.4, "bond_A": 1.744, "bader_charge_e": 2.48}, "Hf": {"coordination": 6.4, "bond_A": 2.116, "bader_charge_e": 2.73}, "Zr": {"coordination": 6.2, "bond_A": 2.13, "bader_charge_e": 2.61}, "O": {"coordination": 3.1, "bond_A": 2.09, "bader_charge_e": -1.37}}, "mean_anion_shifts_from_fluorite_A": {"tetragonal_along_a": 0.372, "polar_along_c": -0.219, "antipolar_along_c": -0.256}}, "gap_eV": {"r²SCAN+rVV10": 1.38, "HSE06": 1.97}}}, "with the layers changing roles": {"motion": "The spacer layers turn polar as the polar ones turn into spacers. Halfway is the Pbcn structure, or the tetragonal one where the antipolar shift vanishes.", "barrier_meV_per_formula_unit": {"r²SCAN+rVV10": 33.3, "PBEsol": 37.1, "LDA": 33.9, "HSE06": 37.0}, "polarisation_uC_per_cm2": {"r²SCAN+rVV10": 37.0, "PBEsol": 38.7, "LDA": 40.9}, "steepest_slope_as_a_field_there_and_back_MV_per_cm": {"r²SCAN+rVV10": [18.9, 5.0], "LDA": [7.2, 5.5]}, "reversed_state's_energy_meV_per_formula_unit": {"r²SCAN+rVV10": 22.5, "PBEsol": 22.2, "LDA": 21.7}, "no_field": "In PBEsol the band takes another way, or is too irregular for one.", "antipolar_shift_near_halfway_A": {"r²SCAN+rVV10": 0.01, "PBEsol": 0.03, "LDA": 0.04}, "r²SCAN+rVV10": {"anions'_mean_travel_against_the_cations_A": 0.398, "effective_charge_of_an_anion_over_that_travel_e": -2.0, "images": {"charge_switched_uC_per_cm2": [0.0, -0.2, 0.8, 0.2, -0.1, 0.7, 0.2, -0.1, -0.2, 0.0, 1.4, 4.5, 8.3, 13.3, 18.6, 27.1, 36.0, 47.5, 58.2, 66.4, 74.0], "energy_meV_per_formula_unit": [0.0, 0.1, 0.3, 0.2, 0.0, 0.3, 0.1, 0.1, 0.4, 0.1, 0.5, 4.7, 17.9, 30.3, 32.7, 26.9, 20.0, 27.3, 33.2, 28.4, 22.5], "largest_force_left_eV_per_A": 0.07}}, "top": {"r²SCAN+rVV10": {"a_b_c_A": [5.231, 5.042, 5.031], "volume_per_cation_site_A3": 33.17, "by_element": {"Si": {"coordination": 3.9, "bond_A": 1.764, "bader_charge_e": 2.55}, "Hf": {"coordination": 6.0, "bond_A": 2.105, "bader_charge_e": 2.72}, "Zr": {"coordination": 6.2, "bond_A": 2.134, "bader_charge_e": 2.62}, "O": {"coordination": 3.0, "bond_A": 2.083, "bader_charge_e": -1.37}}, "mean_anion_shifts_from_fluorite_A": {"tetragonal_along_a": 0.341, "polar_along_c": -0.101, "antipolar_along_c": 0.119}}, "gap_eV": {"r²SCAN+rVV10": 1.36, "HSE06": 1.95}}}, "across the cation planes": {"motion": "The threefold oxygens go on through a plane of cations, by the Pbcm structure. That moves charge the opposite way to the other two routes.", "barrier_meV_per_formula_unit": {"r²SCAN+rVV10": 186.9, "r²SCAN": 199.3, "PBEsol": 184.2, "LDA": 181.3, "HSE06": 213.7}, "polarisation_uC_per_cm2": {"r²SCAN+rVV10": 78.3, "r²SCAN": 80.1, "PBEsol": 77.2, "LDA": 77.0}, "steepest_slope_as_a_field_there_and_back_MV_per_cm": {"r²SCAN+rVV10": [31.0, 18.0], "r²SCAN": [32.0, 19.9], "PBEsol": [28.9, 17.5], "LDA": [28.2, 18.0]}, "reversed_state's_energy_meV_per_formula_unit": {"r²SCAN+rVV10": 27.6, "r²SCAN": 26.4, "PBEsol": 30.3, "LDA": 31.8}, "r²SCAN+rVV10": {"anions'_mean_travel_against_the_cations_A": 0.815, "effective_charge_of_an_anion_over_that_travel_e": -2.06, "images": {"charge_switched_uC_per_cm2": [0.0, 6.1, 12.9, 20.6, 28.2, 38.6, 50.1, 61.0, 72.1, 82.3, 97.5, 108.8, 118.9, 129.3, 137.1, 143.6, 150.1, 156.7], "energy_meV_per_formula_unit": [0.0, 4.4, 20.3, 61.4, 104.0, 132.4, 156.4, 173.9, 183.8, 186.6, 179.3, 163.7, 134.3, 99.4, 73.1, 48.6, 32.8, 27.6], "largest_force_left_eV_per_A": 0.08}}, "top": {"r²SCAN+rVV10": {"a_b_c_A": [5.268, 4.963, 5.001], "volume_per_cation_site_A3": 32.69, "by_element": {"Si": {"coordination": 3.3, "bond_A": 1.707, "bader_charge_e": 2.42}, "Hf": {"coordination": 6.0, "bond_A": 2.111, "bader_charge_e": 2.7}, "Zr": {"coordination": 6.1, "bond_A": 2.131, "bader_charge_e": 2.62}, "O": {"coordination": 2.9, "bond_A": 2.067, "bader_charge_e": -1.36}}, "mean_anion_shifts_from_fluorite_A": {"tetragonal_along_a": 0.369, "polar_along_c": 0.635, "antipolar_along_c": 0.603}}, "gap_eV": {"r²SCAN+rVV10": 1.22, "HSE06": 1.72}}}}, "easiest_uniform_route": {"r²SCAN+rVV10": "with the layers changing roles", "PBEsol": "with the layers changing roles", "HSE06": "with the layers changing roles"}, "lowest_free_path_found": {"no_result": "PET-MAD would relax an uncompensated vacancy as a charged one, so it searched for a free path with those filled. "}, "changes": {"from": "Hf0.5Zr0.5O2 with Si on 6.25% of the cation sites, stress-free", "the barrier to uniform reversal by the tetragonal structure, in meV per formula unit": {"r²SCAN+rVV10": 42.0, "r²SCAN": 37.9, "PBEsol": 33.3, "LDA": 37.7, "HSE06": 41.1, "methods_agree_on_the_sign": "yes", "note": "The other case's record lists a doubt on this."}, "the barrier to uniform reversal with the layers changing roles, in meV per formula unit": "Not compared, as the two cases' bands pass by different structures halfway.", "the barrier to uniform reversal across the cation planes, in meV per formula unit": {"r²SCAN+rVV10": 4.4, "r²SCAN": 4.3, "PBEsol": 2.5, "LDA": 2.6, "HSE06": 2.8, "methods_agree_on_the_sign": "yes"}, "the polarisation that reverses by the tetragonal structure, in μC/cm²": {"r²SCAN+rVV10": -2.2, "r²SCAN": -1.8, "PBEsol": -2.5, "LDA": -3.0, "methods_agree_on_the_sign": "yes"}, "the polarisation that reverses across the cation planes, in μC/cm²": {"r²SCAN+rVV10": -2.8, "r²SCAN": -3.0, "PBEsol": -2.8, "LDA": -2.2, "methods_agree_on_the_sign": "yes"}}, "r²SCAN+rVV10_structure_at_the_top_with_the_layers_changing_roles": {"cell_A": [[10.462, 0.0, 0.0], [0.0, 10.084, 0.0], [0.0, 0.0, 10.063]], "fractional_positions": {"Si": "0.0144 0.9916 0.9972; 0.2250 0.5207 0.2753", "Hf": "0.0106 0.9994 0.5223; 0.9926 0.2545 0.7629; 0.0124 0.5008 0.5082; 0.9869 0.7585 0.2617; 0.2591 0.2602 0.5212; 0.2603 0.7508 0.5120; 0.5026 0.2555 0.2824; 0.4798 0.2617 0.7812; 0.5040 0.5066 0.0293; 0.5161 0.4925 0.5252; 0.4950 0.7436 0.2721; 0.7358 0.0000 0.7692; 0.7476 0.2448 0.0093; 0.7663 0.2489 0.5190; 0.7484 0.7523 0.0156", "Zr": "0.9916 0.2265 0.2488; 0.0047 0.4910 0.0236; 0.9941 0.7595 0.7740; 0.2444 0.0055 0.2739; 0.2406 0.9940 0.7792; 0.2573 0.2742 0.0461; 0.2332 0.4958 0.7739; 0.2479 0.7565 0.0124; 0.4944 0.0041 0.0242; 0.5009 0.9990 0.5220; 0.4880 0.7548 0.7692; 0.7378 0.9881 0.2695; 0.7525 0.4932 0.2663; 0.7425 0.4928 0.7733; 0.7642 0.7544 0.5257", "O": "0.1575 0.1341 0.1468; 0.0982 0.1303 0.3947; 0.1526 0.1317 0.6525; 0.0964 0.3730 0.1533; 0.1817 0.4042 0.3954; 0.1020 0.3748 0.6409; 0.1362 0.3551 0.8963; 0.1698 0.6102 0.1369; 0.0904 0.6140 0.3593; 0.1671 0.6146 0.6202; 0.0900 0.6203 0.8875; 0.0774 0.8755 0.1096; 0.1422 0.8689 0.3828; 0.1064 0.8748 0.6444; 0.4095 0.1587 0.1320; 0.3454 0.1262 0.3906; 0.4109 0.1428 0.6335; 0.3245 0.1444 0.8895; 0.3343 0.4213 0.1758; 0.4173 0.3573 0.4225; 0.3535 0.3886 0.6560; 0.3863 0.3907 0.9111; 0.4188 0.6674 0.1040; 0.3280 0.6246 0.3555; 0.4198 0.6478 0.6067; 0.3325 0.6434 0.8626; 0.3340 0.9040 0.1303; 0.3952 0.8716 0.3893; 0.3492 0.8865 0.6374; 0.3898 0.8875 0.8891; 0.6600 0.1107 0.1220; 0.5894 0.1033 0.3707; 0.6652 0.1046 0.6138; 0.5835 0.1179 0.8736; 0.5956 0.3718 0.1482; 0.6603 0.3622 0.3941; 0.6058 0.3609 0.6516; 0.6373 0.3710 0.9002; 0.6608 0.6110 0.1223; 0.5853 0.5955 0.3645; 0.6703 0.6044 0.6178; 0.5854 0.6128 0.8717; 0.5875 0.8733 0.1462; 0.6449 0.8552 0.3940; 0.6037 0.8673 0.6456; 0.6416 0.8730 0.8963; 0.9210 0.0930 0.1049; 0.8413 0.1336 0.3668; 0.9121 0.1381 0.6203; 0.8334 0.1500 0.8578; 0.8489 0.3548 0.1407; 0.9132 0.3752 0.3873; 0.8579 0.3809 0.6428; 0.8916 0.3894 0.8900; 0.9060 0.6186 0.1315; 0.8423 0.6355 0.3772; 0.9233 0.6438 0.6198; 0.8353 0.6493 0.8673; 0.8306 0.8480 0.1644; 0.8989 0.8840 0.4000; 0.8560 0.8855 0.6551; 0.9033 0.8938 0.9149"}}, "notes_on_the_results": {"doubts": ["The cell that is listed as the polar phase is strongly distorted, and lies 25% of the way to the tetragonal phase. The other energies count from it.", "In r²SCAN, the reversed state of the route with the layers changing roles relaxed to a structure nearer to the tetragonal phase. It ended 0.29 Å rms from the pure tetragonal phase, with 1 atom over 0.7 Å from its sites, and 10% of the way to the polar phase."]}, "run_times": ["tighter r²SCAN+rVV10 relaxations of the phases in our DFT code, 4 runs (94 atoms): 106 to 187 s each on 8 vCPUs (Intel Xeon).", "one route's r²SCAN+rVV10 relaxations and elastic bands in our DFT code, with starts and steps from PET-MAD, 3 runs (94 atoms): 2,831 to 7,404 s each on 8 vCPUs (AMD EPYC, Intel Xeon).", "a search for paths with PET-MAD, and its r²SCAN+rVV10 saddles in our DFT code, 2 runs: 975 to 1,586 s each on 16 vCPUs (AMD EPYC).", "r²SCAN+rVV10 single points in our DFT code, with a search for lower electronic states and Bader charges (94 atoms): 6,811 s on 8 vCPUs (Intel Xeon).", "the phases, bands and saddle relaxed again in r²SCAN, in our DFT code, with steps from PET-MAD (94 atoms): 3,010 s on 8 vCPUs (AMD EPYC).", "tighter r²SCAN relaxations of the phases in our DFT code (94 atoms): 365 s on 8 vCPUs (AMD EPYC).", "r²SCAN single points in our DFT code, with a search for lower electronic states (94 atoms): 1,266 s on 8 vCPUs (Intel Xeon).", "the phases, bands and saddle relaxed again in PBEsol, in our DFT code, with steps from PET-MAD (94 atoms): 4,713 s on 8 vCPUs (AMD EPYC).", "tighter PBEsol relaxations of the phases in our DFT code (94 atoms): 1,222 s on 8 vCPUs (Intel Xeon).", "PBEsol single points in our DFT code, with a search for lower electronic states (94 atoms): 278 s on 8 vCPUs (Intel Xeon).", "the phases, bands and saddle relaxed again in LDA, in our DFT code, with steps from PET-MAD (94 atoms): 5,483 s on 8 vCPUs (Intel Xeon).", "tighter LDA relaxations of the phases in our DFT code (94 atoms): 263 s on 8 vCPUs (Intel Xeon).", "LDA single points in our DFT code, with a search for lower electronic states (94 atoms): 150 s on 8 vCPUs (Intel Xeon).", "HSE06 single points in our DFT code, with a search for lower electronic states, 2 runs (94 atoms): 40 to 188 s each on one H100.", "r²SCAN+rVV10 single points in our DFT code, with a search for lower electronic states and Berry phases (94 atoms): 2,503 s on 8 vCPUs (AMD EPYC).", "r²SCAN single points in our DFT code, with a search for lower electronic states and Berry phases (94 atoms): 3,657 s on 8 vCPUs (Intel Xeon).", "PBEsol single points in our DFT code, with a search for lower electronic states and Berry phases (94 atoms): 885 s on 8 vCPUs (Intel Xeon).", "LDA single points in our DFT code, with a search for lower electronic states and Berry phases (94 atoms): 764 s on 8 vCPUs (Intel Xeon)."]}